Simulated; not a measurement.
{"material": "amorphous Zr₇₈Ta₂₂ oxide", "nominal_atomic_percent": {"O": 67.85, "Ta": 7.07, "Zr": 25.08}, "how_its_cells_were_made": "The learned potential PET-MAD-S 1.6 cooled 6 melts of about 100 atoms (starting temperature 3500 to 4000 K) at 77 to 88 K/ps, with its pressure corrected to DFT's, to 45% of their starting temperature, and then to 300 K in a few ps. VASP, in r²SCAN+rVV10 without spin, then relaxed each glass's atoms and volume at 0 K. Springs kept the hot anions from pairing. So fast a quench leaves more disorder than a real glass has, and the composition may really crystallise or unmix.", "cell": "Number 3 of 6. One cell's values scatter about the glass's.", "atoms_in_the_cell": {"O": 70, "Ta": 8, "Zr": 25}, "structure": {"method": "A learned potential's quench, last relaxed in r²SCAN+rVV10 by our DFT code.", "cubic_cell_side_angstrom": 10.969, "positions_angstrom": {"O": [[7.91, 10.77, 9.6], [10.27, 4.35, 3.22], [6.06, 6.79, 9.84], [4.89, 7.99, 7.25], [4.09, 10.67, 0.05], [1.99, 0.92, 1.7], [7.71, 1.37, 7.09], [10.13, 1.15, 8.78], [1.99, 6.45, 3.56], [0.11, 5.15, 5.39], [8.81, 6.42, 5.09], [7.39, 0.98, 4.1], [3.44, 8.8, 1.88], [7.9, 5.35, 3.09], [2.4, 4.15, 5.54], [5.23, 5.76, 5.05], [4.74, 8.71, 4.59], [5.86, 8.71, 0.59], [1.13, 4.23, 1.22], [6.14, 3.3, 1.8], [3.31, 5.51, 10.5], [8.92, 4.69, 6.95], [5.26, 5.0, 8.04], [0.77, 0.5, 6.89], [7.36, 8.5, 5.29], [7.79, 1.12, 0.86], [6.32, 10.59, 2.06], [8.33, 7.36, 1.44], [4.19, 10.91, 3.43], [7.75, 5.3, 0.14], [9.6, 2.72, 5.49], [8.88, 9.57, 2.72], [9.0, 6.66, 8.81], [9.83, 1.34, 2.7], [0.83, 2.48, 10.33], [0.81, 9.35, 2.42], [1.29, 2.58, 3.34], [10.52, 10.91, 0.45], [5.41, 5.87, 1.75], [8.59, 9.28, 7.48], [8.04, 3.48, 9.08], [0.93, 8.51, 0.01], [3.28, 8.36, 9.56], [3.52, 1.14, 8.45], [5.96, 1.66, 10.07], [0.82, 5.41, 9.3], [4.93, 2.97, 4.52], [10.5, 6.49, 0.39], [2.62, 3.56, 8.46], [0.23, 7.03, 7.41], [0.31, 3.23, 7.63], [7.11, 6.65, 7.06], [10.47, 8.57, 5.42], [3.55, 3.88, 2.71], [2.85, 9.78, 7.35], [9.31, 8.72, 10.43], [5.54, 10.11, 8.96], [5.63, 10.95, 6.21], [3.01, 5.96, 7.31], [6.36, 7.8, 2.91], [7.27, 3.72, 4.94], [2.99, 1.21, 5.26], [5.74, 4.11, 10.3], [10.24, 7.19, 2.92], [3.37, 2.94, 10.82], [1.83, 10.85, 9.81], [10.96, 9.33, 8.62], [9.39, 3.36, 0.81], [2.02, 9.3, 5.05], [5.15, 2.73, 7.05]], "Ta": [[6.59, 6.99, 0.78], [5.84, 7.46, 5.8], [5.03, 9.26, 2.67], [9.83, 10.49, 9.73], [8.25, 0.4, 2.59], [1.76, 4.16, 10.39], [9.15, 4.44, 4.9], [3.58, 10.23, 9.12]], "Zr": [[8.3, 7.69, 3.59], [1.35, 4.6, 3.78], [2.1, 10.03, 0.83], [6.04, 4.45, 3.46], [9.11, 7.43, 6.82], [0.92, 8.05, 3.92], [3.73, 10.37, 5.51], [4.4, 4.28, 0.91], [0.81, 9.57, 6.75], [1.42, 1.63, 8.45], [4.63, 2.86, 9.04], [10.25, 8.52, 1.25], [7.35, 5.42, 8.79], [4.13, 6.7, 8.89], [6.21, 10.8, 10.92], [7.1, 10.49, 7.67], [0.29, 2.15, 1.54], [9.42, 5.28, 1.51], [9.31, 2.72, 7.51], [6.33, 1.85, 5.58], [1.14, 5.06, 7.16], [7.44, 3.04, 0.06], [10.85, 7.34, 9.51], [4.21, 4.4, 6.3], [3.17, 1.84, 3.42]]}}, "density": {"method": "The volume that VASP's r²SCAN+rVV10 gave after the learned potential's quench.", "known_error": "It was 4% from the measured density (root mean square) in 45 oxide glasses and dense films.", "g_per_cm3": 6.1}, "thermal_conductivity": {"method": "Calculated by the harmonic theory of Allen and Feldman, in r²SCAN+rVV10 without spin, by our plane-wave PAW DFT code. That relaxed the cell's atoms again at its volume, to 0.003 eV/Å, and found its force constants by perturbation theory, at 500 eV and Γ. They were interpolated to 4×4×4 wavevectors, with the long-ranged forces of the Born charges. A mode's diffusivity sums its couplings to the others by the heat flux, and we gave that sum's delta function a Gaussian's standard deviation of 1.1 meV, which is four spacings of the lower half of the modes. The modes have Bose–Einstein statistics, and the structure is frozen at every temperature. Anharmonicity, the long free paths of sound waves, any electrons' heat and a film's interfaces are left out.", "known_error": "It usually reads low, and it failed its check on films. For about 55 bulk oxide glasses at room temperature, it gave a median 0.8 of the measured value, and 0.65 to 1.1 for eight in ten. About a quarter of those were measured as diffusivities, which we multiplied by our own heat capacities. For 19 oxide and nitride films the median was 0.8 too, but that range was 0.5 to 1.6, and it predicted the changes between one laboratory's films no better than assuming none. In–Zn and In–Ga–Zn oxides read 0.45 to 0.75, and no oxide of Hf or Zr could be checked. Other temperatures are nearly unchecked, and the cold values can be much lower still, as Si₃N₄'s was at 100 K.", "cautions": ["Some of these results are doubtful; see the notes after them."], "at_300_k_w_per_m_k": 0.915, "along_x_y_and_z_at_300_k_w_per_m_k": [0.897, 0.885, 0.965], "by_temperature_w_per_m_k": {"100 K": 0.438, "150 K": 0.62, "200 K": 0.753, "250 K": 0.848, "300 K": 0.915, "400 K": 1.0, "500 K": 1.05, "600 K": 1.08}, "notes_on_the_results": {"cautions": ["In this cell, some interpolated modes away from Γ are imaginary, and are left out."]}}, "dielectric_response": {"method": "Perturbation theory in r²SCAN+rVV10 by our DFT code, on a shifted 2×2×2 mesh, with the ions' part from the harmonic modes at Γ. One soft mode can dominate that part in a cell.", "known_error": "These weren't themselves checked against measurements. In 356 oxide cells both constants were a median 2% above those of a method in VASP, whose static constant erred by about 25% against measured oxides. That one was 1.6 to 1.8 times too high for five of nine films with much La or Zr, and only 0.4 to 0.6 of the four highest measured constants, those of Nb₂O₅, SrTa₂O₆, LaLuO₃ and a bismuth borate.", "electronic_dielectric_constant": 4.6, "static_dielectric_constant": 24.4, "mean_born_charges_e": {"O": -2.55, "Ta": 5.9, "Zr": 5.25}}, "run_times": ["r²SCAN+rVV10 relaxation, perturbation theory with a field and Allen–Feldman sums in our DFT code (103 atoms): 541 s on 16 vCPUs (AMD EPYC)."]}